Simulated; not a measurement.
{"formula": "In2O3", "space_group": "Pbcn", "property": "point defect", "of": {"defect": "Sn on In's site"}, "method": {"name": "HSE06 supercell at one k-point, with the atoms held where r²SCAN left them after a search in PBEsol, and corrected for its size", "program": "VASP 6.6.1, with our DFT code for the band gap and the permittivities, and pydefect 0.10.1 for the correction", "known_error": "Twenty donors' levels were 0.13 eV from measured ones on average, but the eight deeper than 0.1 eV were 0.3 off and the worst 1.2."}, "notes": ["Charges from +1 to −1 were calculated, in a supercell of 80 atoms whose images lie 11.0 Å apart. There, at one mean-value k-point, away from Γ, VASP relaxed ten defect structures with PBEsol, and then, with r²SCAN, the best at each charge that the defect held. A relaxation stops, often at its first step in the second functional, once it is predicted to gain under 4 meV more in the first or 8 meV in the second, and that gain is counted. One that runs out of steps may have up to 50 meV left. The size correction (after Kumagai and Oba) uses a static permittivity of 12.1 to 15.0 by axis.", "Only the nearest neighbours are listed, so longer bonds may be left out.", "The remaining notes are on the crystal's structure and ground state.", "The gap of an oxide of Zn, Cd, In or tetravalent Sn in r²SCAN is often half the real one."], "caution": "Some of these results are doubtful; see the notes after them.", "structure": {"cell": {"a": 7.974, "b": 5.516, "c": 5.611}, "sites": [["In", "8d", 0.1146, 0.2475, 0.0288], ["O", "4c", 0, 0.9573, 0.25], ["O", "8d", 0.1508, 0.3903, 0.3955]], "relaxed_in": "r²SCAN", "starting_structure": "a calculated one from the Materials Project"}, "values": {"host_band_gap_eV": 2.48, "stable_charges": [1, 0], "transition_levels": [{"charges": "+1/0", "above_valence_band_eV": 2.46, "below_conduction_band_eV": 0.01, "kind": "shallow donor"}]}, "ground_state": {"method": "r²SCAN", "program": "our DFT code", "energy_above_hull_meV_per_atom": 39, "magnetic_order": "none"}, "notes_on_the_results": {"notes": ["VASP then ran HSE06 on two of the defect's structures and on the perfect cell, with the atoms held. Those are the states that were stable in r²SCAN or might become so, and the hybrid hasn't tested any other charge. The valence-band top is the perfect cell's highest level, moved by r²SCAN's step from its k-point to the true top, and the gap of 2.5 eV is HSE06's by our DFT code.", "As the Fermi level rises through the gap, the defect's charge goes from +1 to 0. (+1/0) is shallow: no deeper state of its electron was found, and a hydrogen-like model with a calculated band mass of 0.18 free-electron masses binds it by roughly 0.014 eV. No negative state was found to be stable in the gap.", "Counting from the valence-band top, the study from r²SCAN's energies, in the same gap, has (+1/0) shallow, about 0.014 eV from the conduction-band bottom by a hydrogen-like model.", "At a charge of +1, it has 6 O at 2.06 to 2.18 Å, where In had 6 O at 2.14 to 2.30 Å.", "In HSE06 some of the charge is in a band at a charge of 0, so that state is left out.", "At a charge of −1 the extra electrons spread widely from each of the search's usual starting structures that settled in PBEsol, whose conduction band lies too low. So four distorted starting structures were relaxed again at a k-point where that band lies 1.04 eV higher. None gave a settled structure with those electrons localised in the gap. A DX centre isn't ruled out.", "These further numbers aren't settled. A state at a charge of 0 isn't counted, since some of the charge is in a band. If it is counted, then by HSE06's own states, at +1 and 0, (+1/0) lies 0.70 eV inside the conduction band. The energy of so spread an electron depends on the cell. At its one k-point, the perfect crystal's lowest empty level lies 1.04 eV above the conduction-band bottom, and the electron gains up to 0.13 eV by exchange with itself.", "A shallow level's depth isn't the hybrid's own, since the model takes its mass and permittivity from the study in r²SCAN. HSE06 often makes so wide a gap too narrow, by a few tenths of an eV or, in the widest, by over 2 eV, so levels may lie further from one edge or both than is given, and one just inside the true gap may be missed.", "The remaining notes are on the crystal's structure and ground state.", "The crystal lies 39 meV per atom above another structure of this formula, a measured one (COD 2310009) in space group Ia-3."]}, "run_times": {"this_property": ["Our DFT code, r²SCAN single point (20 atoms, 36 k-points): 10 s on 4 vCPUs (AMD EPYC).", "Our DFT code, HSE06 single point with band energies (20 atoms, 32 k-points, bands at 2 k-points): 2.6 min on 16 vCPUs (Intel Xeon).", "Our DFT code, r²SCAN single point with band energies (20 atoms, 90 k-points, bands at 4 k-points): 10 s on 4 vCPUs (AMD EPYC).", "Our DFT code, r²SCAN DFPT Γ-point phonons, permittivity and Born charges with their ground state (20 atoms, 72 k-points, further k-points of its own for the field's response): 2.3 min on 16 vCPUs (AMD EPYC).", "pydefect, finite-size charge corrections, 10 runs: 2 s each on 4 vCPUs, summing to 20 s.", "Its runs, timed or not, include those on the perfect crystal, and the semilocal search for the defect's structures."]}}